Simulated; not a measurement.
{"title": "A matched pair for the selective deposition of HfO₂: Hf(NMe₂)₄, with SiMe₂(NMe₂)₂ as the inhibitor, on W(110) and on Si₃N₄", "precursor": "Hf(NMe₂)₄ [tetrakis(dimethylamido)hafnium]", "inhibitor": "SiMe₂(NMe₂)₂ [bis(dimethylamino)dimethylsilane]", "co-reactant": "H₂O [water]", "series": ["Selective deposition: each precursor, after SiMe₂(NMe₂)₂ [bis(dimethylamino)dimethylsilane], on two surfaces. The first is bare W(110), and the second is amorphous Si₃N₄ with 4.3 NH₂ and 4.3 NH per nm²", "Selective deposition: Hf(NMe₂)₄ [tetrakis(dimethylamido)hafnium], after each inhibitor, on two surfaces. The first is bare W(110), and the second is amorphous Si₃N₄ with 4.3 NH₂ and 4.3 NH per nm²", "Selective deposition: Hf(NMe₂)₄ [tetrakis(dimethylamido)hafnium], after SiMe₂(NMe₂)₂ [bis(dimethylamino)dimethylsilane], on two surfaces. The first is bare W(110), and the second is each member in turn"], "method": "Plane-wave PAW DFT, on periodic slabs. Learned potentials quenched any glass and proposed the poses and paths, and r²SCAN+rVV10 refined the lowest, so it gives the structures, bond lengths and charges. The other functionals' energies are single points on those structures, with hybrids only where the slab has a gap. A lower pose or path may exist, and only a few sorts of first reaction were searched. On a layer those were up to three sorts at what is left of the surface, and one attack on the inhibitor.", "known_errors": "Such calculations failed our test of whether they predict a measured selectivity. A kinetic rule, which we fixed beforehand, turned their energies into a call of growth on one surface, on the other, or with no selectivity. It was right for 22 of 50 published cases (44%), where always saying “no selectivity” is right for 25. Of the 25 selective cases it got 6 and had 3 backwards, and it called 9 of the other 25 selective. Where all the functionals agreed it was right for 19 of 38. On 24 further cases it got 11, as does that same guess. This tests the slabs, the energies and that rule together, and says nothing of any one energy's accuracy. The simpler comparisons of rates that are given here weren't tested themselves, and neither they nor the methods' agreement should be read as a forecast of whether or where a film grows. Each surface is one small, ideal patch, which is taken to stay as it is. A rate is that of the most reactive site that was found, however scarce, so a face with few such sites can seem as reactive as one with many. Steps, grain boundaries, dirt, later reactions, the precursor's decomposition in the gas and the growth of nuclei are left out, so a ratio of first steps' rates isn't a film's selectivity. This method's transition states missed our check against measurements: r²SCAN+rVV10 put 18 of 19, mostly of small molecules on silicon and metals, lower against the gas than experiments do, and was off by 0.38 eV on average (76% of their mean size, or 3.7 decades in a rate at 250 °C), and rev-vdW-DF2 by 0.30 eV (59%). A second check judged r²SCAN+rVV10's mean errors by pass marks that we fixed beforehand. Its measurements are mostly of small molecules, and its desorptions mostly of weakly bound ones, near 200 K. The 55 free-energy barriers to desorption from metals were 22% off, mostly too high, which passes, but is no better than guessing one value for all (rev-vdW-DF2 was 30% off, mostly too low, and misses). Without Au and Ag r²SCAN+rVV10's error is 32%, which would miss. The 31 on bare oxides and graphite were 18% off, which passes (rev-vdW-DF2 was 29% off, and misses). The 20 prefactors of desorption were 1.5 decades off, mostly too high, which only just passes, but is no better than guessing one value for all. The 16 free-energy barriers to a first reaction on metals were 26% off, mostly too low, which misses (rev-vdW-DF2 was 26% off, mostly too low, and misses). The 14 free-energy barriers to a layer's decomposition on metals were 51% off, mostly too high, which misses, and is no better than guessing one value for all (rev-vdW-DF2 was 50% off, and misses). The worst was four times too high, in a perfect layer that left its fragments no free site, and 3 more layers gave no value. The 10 chances that a precursor reacts at a collision were 4.2 decades off, too high in 8, which misses, and is no better than guessing one value for all (rev-vdW-DF2 was 4.0 decades off, too high in 8, and misses). About half of those references are our estimates from the dose that saturates a face, whereas the calculation is for its best site. The 12 chances that H₂ or CH₄ reacts at a collision with a metal were 1.6 decades off, too high in 12, which passes (rev-vdW-DF2 was 1.0 decades off, too high in 10, and passes). The 43 full layers' densities were 27% off, which misses. On metals the outcome was right for 42 of 43 molecules that react on heating, and 18 of 27 that leave whole, which misses. Another 5 of its slowest cases hadn't ended. No rate was checked for a precursor of Mo, Ru or Hf, on a native oxide, or for any precursor on a layer. The Si₃N₄ slab isn't in its lowest form. The values here count from the slab as it was prepared, unless they say otherwise.", "definitions": "Energies are electronic ones, in eV, with no zero-point term. A binding energy, a top and a reaction energy count from the surface and the molecule apart, and are negative where they lie lower. A reaction's top is its highest saddle, or what stands in for one, and its products may lie higher still. Its barrier is that top above the whole molecule's bound state, as it's given. No barrier was searched between that state and the gas or a path's start, so the desorption barrier is taken as the binding's size. A reaction's values are those of the site where its path was followed, and its product may lie lower at another. A table of the fastest reaction's rates takes each method's own fastest at each temperature. But on a layer each reaction's way in from the gas was followed too, and gives the top where it's the harder step. A layer's loss counts from the intact layer, with any co-reactant apart. It's that of one of the better-held molecules, so a weaker one may go sooner, and the last ones later. A method that has no value for it is given r²SCAN+rVV10's in the fates. Those and the uptakes are a freshly dosed layer's, before any co-reactant. A star marks what is bound to the surface, and ·H a molecule or ligand that has taken up a hydrogen.", "rates": {"about": "Rates are by transition-state theory, from each named method's energies on r²SCAN+rVV10's structures, with a value for each temperature. The spread is the range of the methods' logarithms. rev-vdW-DF2 and optB88-vdW are close kin, so their agreement shows little. Gases are ideal, with their translation, rigid rotation, symmetry number and spin. Calculated vibrations are r²SCAN+rVV10's harmonic ones, of the whole molecule and of the surface's light atoms that it engages. A small imaginary one counts as real, and any under 50 cm⁻¹ is raised to that. Estimated vibrations come from a rule of ours, which turns a gas's rigid motions into soft vibrations and is fitted to calculated ones, so their prefactors are only typical ones. On 919 calculated states, most of them outside that fit, it misses the free energy's thermal part by 12% on average (about 13-fold in a rate at 280 °C), and by far more with bulky ligands, so it's shifted to match a like calculated state where there is one. For a bulky precursor that is bonded or reacting on an insulator's layer, that shift instead comes from fits of ours to how tightly its structure is held, made on about 4,000 calculated states. With each face left out in turn, they miss those states' thermal part by 5% on average (about threefold in a rate at 250 °C). They're less sure in the most crowded states, and at a top that is no saddle. On a conductor's layer the same fits are used, and are less sure, since they were made on insulators. They're corrected there by half of their mean miss on the clean face, for that precursor or else for others. Every site is taken to cover 0.2 nm², to match the calculated one, to ignore its neighbours and to trap each molecule that strikes it while it's empty. Desorption follows from that by detailed balance. “At once” marks a constant over kT/h, about 10¹³ s⁻¹, where this theory fails and no spread is given. A reaction's rate is how fast an unreacted site is converted for good, if that were its only reaction. A product can fall back until its by-product leaves, or until a further step uses it up, which is assumed to take a second. Only the time that a site spends unreacted is counted, so a rate can exceed that step's. A layer's group that leaves as a molecule counts as lost only once it's in the gas. An H atom that splits off an arriving molecule on a metal is assumed not to return. The rate includes the wait for a molecule, so it can't exceed the collisions, and methods that all reach that limit may still differ on the barrier. Tunnelling, other conformers and a weakly bound molecule's free gliding are left out, so the spread isn't the whole error. These are single steps on an ideal face, and not rates of growth.", "celsius": [150, 250, 350], "pressures_Pa": {"precursor": 10, "inhibitor": 100, "co-reactant": 100}}, "surfaces": {"W(110)": {"is": "bare W(110)", "work_function_eV": {"r²SCAN+rVV10": 4.99}}, "Si₃N₄": {"is": "amorphous Si₃N₄ with 4.3 NH₂ and 4.3 NH per nm²", "note": "This is one patch of 1.2 nm² of one glass, whose sites differ from each other and from other patches'. Its top has tetrahedra that share an edge, which may be unusually reactive.", "slab's_band_edges_from_the_vacuum_eV": {"r²SCAN+rVV10": {"highest_filled": -4.53, "lowest_empty": -0.76}, "HSE06-D3(BJ)": {"highest_filled": -5.15, "lowest_empty": -0.75}}}}, "precursor_on_the_clean_surfaces": {"W(110)": {"cell": "1.13 nm², 64 atoms before the gas, 3×3 k-points and 510 eV", "whole_molecule": {"held_by": "3 bonds between its Hf and the face's W and 3 bonds between its N and the face's W", "shortest_distances_Å": {"its Hf to the face's W": 2.97, "its N to the face's W": 2.3}, "its_most_stretched_bond": "Hf–N, by 7%", "bader_charge_of_the_bound_molecule_e": -0.37, "binding_energy_eV": {"r²SCAN+rVV10": -4.02, "rev-vdW-DF2": -3.41, "optB88-vdW": -3.36, "spread": "0.66 eV (16%)"}, "vibrations": "calculated", "desorption": {"log10_prefactor_per_second_at_250_C": 23.8, "log10_rate_constant_per_second": {"r²SCAN+rVV10": [-23.7, -14.6, -8.5], "rev-vdW-DF2": [-16.6, -8.8, -3.6], "optB88-vdW": [-15.9, -8.3, -3.2], "spread": [7.8, 6.3, 5.3]}}}, "fastest_reaction_by_r²SCAN+rVV10_at_250_C": {"equation": "Hf(NMe₂)₄ → C₈H₂₃HfN₄* + H*, by C–H scission", "sort": "scission of one of its C–H bonds", "lengths_at_its_top_Å": {"C–H, parting": 1.48}, "bader_charge_of_the_gas's_atoms_at_its_end_e": -1.24, "barrier_eV": {"r²SCAN+rVV10": 0.4, "rev-vdW-DF2": 0.37, "optB88-vdW": 0.44, "spread": "0.07 eV (18%)"}, "top_eV": {"r²SCAN+rVV10": -3.62, "rev-vdW-DF2": -3.04, "optB88-vdW": -2.92, "spread": "0.70 eV (19%)"}, "reaction_energy_eV": {"r²SCAN+rVV10": -4.89, "rev-vdW-DF2": -4.13, "optB88-vdW": -3.96, "spread": "0.93 eV (19%)"}, "vibrations": "calculated", "log10_prefactor_per_second_at_250_C": 13.2}, "log10_rate_of_the_fastest_reaction_per_site_per_second": {"r²SCAN+rVV10": [4.1, 4.1, 4.0], "rev-vdW-DF2": [4.1, 4.1, 4.0], "optB88-vdW": [4.1, 4.1, 4.0], "spread": [0.0, 0.0, 0.0]}, "other_reactions": [{"equation": "Hf(NMe₂)₄ → Hf(NMe₂)₃* + NMe₂*", "doubts": ["Some of these results are doubtful; see the notes after them."], "r²SCAN+rVV10": {"top_eV": -3.58, "reaction_energy_eV": -4.24}, "notes_on_the_results": {"doubts": ["At 250 °C its product mostly falls back.", "One of its bonds parts where no saddle was located, so its saddle is that of another stage."]}}]}, "Si₃N₄": {"cell": "1.16 nm², 105 atoms before the gas, 1×1 k-points and 510 eV", "doubts": ["Some of these results are doubtful; see the notes after them."], "whole_molecule": {"held_by": "1 bond between its N and the face's Si and 2 bonds between its Hf and the face's N", "shortest_distances_Å": {"its N to the face's Si": 1.94, "its Hf to the face's N": 2.43}, "its_most_stretched_bond": "Hf–N, by 20%", "bader_charge_of_the_bound_molecule_e": -0.08, "binding_energy_eV": {"r²SCAN+rVV10": -1.25, "rev-vdW-DF2": -0.98, "optB88-vdW": -1.29, "HSE06-D3(BJ)": -1.34, "ωB97M-V": -1.46, "spread": "0.48 eV (38%)"}, "vibrations": "calculated", "desorption": {"log10_prefactor_per_second_at_250_C": 23.6, "log10_rate_constant_per_second": {"r²SCAN+rVV10": [10.5, 13.0, "at once"], "rev-vdW-DF2": ["at once", "at once", "at once"], "optB88-vdW": [9.9, 12.6, "at once"], "HSE06-D3(BJ)": [9.3, 12.1, "at once"], "ωB97M-V": [7.9, 10.9, 13.0]}}}, "fastest_reaction_by_r²SCAN+rVV10_at_250_C": {"equation": "N–H* + Hf(NMe₂)₄ → N–Hf(NMe₂)₃* + HNMe₂", "doubts": ["Some of these results are doubtful; see the notes after them."], "sort": "exchange of its NMe₂ with the face's N–H", "lengths_at_its_top_Å": {"N–H, parting": 1.32, "H–N, forming": 1.27, "Hf–N, forming": 2.56}, "barrier_eV": {"r²SCAN+rVV10": 0.34, "rev-vdW-DF2": 0.35, "optB88-vdW": 0.35, "HSE06-D3(BJ)": 0.41, "ωB97M-V": 0.47, "spread": "0.13 eV (38%)"}, "top_eV": {"r²SCAN+rVV10": -0.91, "rev-vdW-DF2": -0.63, "optB88-vdW": -0.94, "HSE06-D3(BJ)": -0.93, "ωB97M-V": -0.99, "spread": "0.36 eV (40%)"}, "reaction_energy_with_the_by_product_in_the_gas_eV": {"r²SCAN+rVV10": -0.33, "rev-vdW-DF2": -0.21, "optB88-vdW": -0.4, "HSE06-D3(BJ)": -0.52, "ωB97M-V": -0.39, "spread": "0.31 eV (94%)"}, "the_same_with_the_product_settled_to_a_lower_form_which_the_rates_do_not_use_eV": {"r²SCAN+rVV10": -1.11, "rev-vdW-DF2": -0.92, "optB88-vdW": -1.14, "HSE06-D3(BJ)": -1.28, "ωB97M-V": -1.27, "spread": "0.36 eV (32%)"}, "desorption_barrier_of_the_by_product_eV": {"r²SCAN+rVV10": 0.65, "rev-vdW-DF2": 0.51, "optB88-vdW": 0.64, "HSE06-D3(BJ)": 0.53, "ωB97M-V": 0.73, "spread": "0.22 eV (34%)"}, "vibrations": "calculated", "log10_prefactor_per_second_at_250_C": 13.1, "notes_on_the_results": {"doubts": ["A neighbouring proton served, and at the path's end its group hasn't got the reacting group's own in return.", "On its path the molecule comes near its periodic image, so the values include that contact."]}}, "log10_rate_of_the_fastest_reaction_per_site_per_second": {"r²SCAN+rVV10": [3.3, 1.8, 0.5], "rev-vdW-DF2": [0.6, -0.8, -1.7], "optB88-vdW": [3.8, 2.1, 0.8], "HSE06-D3(BJ)": [3.8, 2.1, 0.7], "ωB97M-V": [3.9, 2.6, 1.1], "spread": [3.3, 3.4, 2.8]}, "other_reactions": [{"equation": "Hf(NMe₂)₄ → HfC₈H₂₄N₄*, with new covalent bonds, with further changes of bonds", "doubts": ["Some of these results are doubtful; see the notes after them."], "r²SCAN+rVV10": {"top_eV": 0.07, "reaction_energy_eV": -2.14}, "notes_on_the_results": {"doubts": ["Bonds other than its own changed too, and the energies include that.", "Its reaction energy is that of a lower form of the product, to which no way was calculated."]}}], "notes_on_the_results": {"doubts": ["The bound molecule has a bond far longer than in the gas (Hf–N, by 20%), so it's only loosely called whole."]}}}, "inhibitor_on_the_clean_surfaces": {"W(110)": {"cell": "1.13 nm², 64 atoms before the gas, 3×3 k-points and 510 eV", "whole_molecule": {"held_by": "2 bonds between its N and the face's W", "shortest_distances_Å": {"its N to the face's W": 2.38}, "its_most_stretched_bond": "Si–N, by 5%", "bader_charge_of_the_bound_molecule_e": -0.11, "binding_energy_eV": {"r²SCAN+rVV10": -1.95, "rev-vdW-DF2": -1.6, "optB88-vdW": -1.61, "spread": "0.35 eV (18%)"}, "vibrations": "calculated", "desorption": {"log10_prefactor_per_second_at_250_C": 20.9, "log10_rate_constant_per_second": {"r²SCAN+rVV10": [-1.4, 2.9, 5.7], "rev-vdW-DF2": [2.7, 6.2, 8.5], "optB88-vdW": [2.5, 6.1, 8.4], "spread": [4.1, 3.3, 2.8]}}}, "fastest_reaction_by_r²SCAN+rVV10_at_250_C": {"equation": "SiMe₂(NMe₂)₂ → C₆H₁₇N₂Si* + H*, by C–H scission", "sort": "scission of one of its C–H bonds", "lengths_at_its_top_Å": {"C–H, parting": 1.41}, "bader_charge_of_the_gas's_atoms_at_its_end_e": -0.96, "barrier_eV": {"r²SCAN+rVV10": 0.21, "rev-vdW-DF2": 0.23, "optB88-vdW": 0.34, "spread": "0.13 eV (62%)"}, "top_eV": {"r²SCAN+rVV10": -1.74, "rev-vdW-DF2": -1.37, "optB88-vdW": -1.27, "spread": "0.47 eV (27%)"}, "vibrations": "calculated and estimated", "log10_prefactor_per_second_at_250_C": 12.4}, "log10_rate_of_the_fastest_reaction_per_site_per_second": {"r²SCAN+rVV10": [5.3, 5.3, 5.2], "rev-vdW-DF2": [5.3, 5.3, 5.2], "optB88-vdW": [5.3, 5.3, 5.2], "spread": [0.0, 0.0, 0.0]}, "other_reactions": [{"equation": "SiMe₂(NMe₂)₂ → SiMe₂(NMe₂)* + NMe₂*", "doubts": ["Some of these results are doubtful; see the notes after them."], "r²SCAN+rVV10": {"top_eV": -1.76}, "notes_on_the_results": {"doubts": ["On its path the molecule comes near its periodic image, so the values include that contact.", "Its reaction energy is that of a lower form of the product, to which no way was calculated."]}}]}, "Si₃N₄": {"cell": "1.16 nm², 105 atoms before the gas, 1×1 k-points and 510 eV", "whole_molecule": {"held_by": "1 hydrogen bond between its N and the face's H", "shortest_distances_Å": {"its N to the face's H": 2.31}, "bader_charge_of_the_bound_molecule_e": 0.0, "binding_energy_eV": {"r²SCAN+rVV10": -0.75, "rev-vdW-DF2": -0.66, "optB88-vdW": -0.92, "HSE06-D3(BJ)": -0.81, "ωB97M-V": -0.87, "spread": "0.26 eV (35%)"}, "vibrations": "calculated", "desorption": {"log10_prefactor_per_second_at_250_C": 18.2, "log10_rate_constant_per_second": {"r²SCAN+rVV10": [10.6, 12.0, 13.0], "rev-vdW-DF2": [11.7, 12.9, "at once"], "optB88-vdW": [8.6, 10.4, 11.7], "HSE06-D3(BJ)": [9.9, 11.5, 12.5], "ωB97M-V": [9.2, 11.0, 12.1], "spread": [3.1, 2.5, null]}}}, "fastest_reaction_by_r²SCAN+rVV10_at_250_C": {"equation": "N–H* + SiMe₂(NMe₂)₂ → N–SiMe₂(NMe₂)* + HNMe₂", "sort": "exchange of its NMe₂ with the face's N–H", "lengths_at_its_top_Å": {"N–H, parting": 1.69, "H–N, forming": 1.07, "Si–N, forming": 2.45}, "barrier_eV": {"r²SCAN+rVV10": 1.43, "rev-vdW-DF2": 1.38, "optB88-vdW": 1.43, "HSE06-D3(BJ)": 1.43, "ωB97M-V": 1.49, "spread": "0.11 eV (8%)"}, "top_eV": {"r²SCAN+rVV10": 0.68, "rev-vdW-DF2": 0.72, "optB88-vdW": 0.5, "HSE06-D3(BJ)": 0.61, "ωB97M-V": 0.62, "spread": "0.22 eV (32%)"}, "reaction_energy_with_the_by_product_in_the_gas_eV": {"r²SCAN+rVV10": -0.47, "rev-vdW-DF2": -0.41, "optB88-vdW": -0.56, "HSE06-D3(BJ)": -0.62, "ωB97M-V": -0.55, "spread": "0.21 eV (45%)"}, "desorption_barrier_of_the_by_product_eV": {"r²SCAN+rVV10": 0.43, "rev-vdW-DF2": 0.41, "optB88-vdW": 0.52, "HSE06-D3(BJ)": 0.48, "ωB97M-V": 0.45, "spread": "0.11 eV (26%)"}, "vibrations": "calculated", "log10_prefactor_per_second_at_250_C": 11.3}, "log10_rate_of_the_fastest_reaction_per_site_per_second": {"r²SCAN+rVV10": [-10.9, -9.2, -8.0], "rev-vdW-DF2": [-11.4, -9.6, -8.3], "optB88-vdW": [-8.8, -7.5, -6.6], "HSE06-D3(BJ)": [-10.1, -8.6, -7.5], "ωB97M-V": [-10.3, -8.7, -7.6], "spread": [2.6, 2.1, 1.7]}}}, "inhibitor_layers": {"W(110)": {"form": "a layer of SiC₄H₁₂N and C₂H₆N from SiMe₂(NMe₂)₂, held by Si–W and N–W bonds (SiMe₂(NMe₂)₂ → SiC₄H₁₂N* + C₂H₆N*)", "molecules_in_the_cell": 2, "molecules_per_nm2": 1.3, "height_Å": 4.6, "bonds_to_the_face_of_its_largest_fragment": {"Si–W": {"for_each_molecule": 2.0, "mean_Å": 2.73}, "N–W": {"for_each_molecule": 1.0, "mean_Å": 2.28}}, "share_of_the_face_hidden_from_above": 0.83, "widest_opening_from_above_Å": 2.0, "widest_opening_with_one_missing_Å": 6.2, "energy_of_adding_the_first_eV": {"r²SCAN+rVV10": -3.34, "rev-vdW-DF2": -3.0, "optB88-vdW": -2.93, "spread": "0.41 eV (12%)"}, "loss_by_heat": {"equation": "C₄H₁₂NSi* → CH₃* + C₃H₉NSi*", "doubts": ["Only the scission of one of each molecule's Si–C bonds was searched. Its other bonds may part far sooner.", "Some of these results are doubtful; see the notes after them."], "top_eV": {"r²SCAN+rVV10": 0.74, "rev-vdW-DF2": 0.73, "optB88-vdW": 0.76, "spread": "0.03 eV (4%)"}, "reaction_energy_eV": {"r²SCAN+rVV10": 0.48, "rev-vdW-DF2": 0.46, "optB88-vdW": 0.49, "spread": "0.03 eV (6%)"}, "vibrations": "calculated and estimated", "log10_rate_of_crossing_its_top_per_molecule_per_second": {"r²SCAN+rVV10": [4.2, 5.9, 7.0], "rev-vdW-DF2": [4.4, 6.0, 7.1], "optB88-vdW": [4.0, 5.7, 6.9], "spread": [0.4, 0.3, 0.2]}, "notes_on_the_results": {"doubts": ["By r²SCAN+rVV10 at 250 °C its product mostly falls back, so its rate of crossing is an upper limit on its decomposing by this path.", "In C₄H₁₂NSi* → CH₃* + C₃H₉NSi* nothing was followed to the gas. Its products lie where the path ended, which may be far above their lowest places. So the molecule may decompose nearly as fast as it crosses that top."]}}, "loss_by_H₂O": {"equation": "C₄H₁₂NSi* + H₂O → C₄H₁₃NOSi + H*", "doubts": ["Some of these results are doubtful; see the notes after them."], "top_eV": {"r²SCAN+rVV10": -0.08, "rev-vdW-DF2": 0.04, "optB88-vdW": 0.07, "spread": "0.15 eV"}, "reaction_energy_with_the_by_product_in_the_gas_eV": {"r²SCAN+rVV10": 0.48, "rev-vdW-DF2": 0.45, "optB88-vdW": 0.45, "spread": "0.03 eV (6%)"}, "vibrations": "calculated", "log10_rate_per_molecule_per_second": {"r²SCAN+rVV10": [-5.7, -0.9, 2.3], "rev-vdW-DF2": [-2.1, 1.9, 2.4], "optB88-vdW": [-2.4, 1.7, 2.1], "spread": [3.6, 2.8, 0.3]}, "notes_on_the_results": {"doubts": ["Its path passes through a minimum at -1.71 eV in r²SCAN+rVV10, and its rate includes the wait there, with another state's vibrations standing in for that minimum's.", "The layer is crowded, in that its weakest molecule gains 0.4 eV less than a lone one in r²SCAN+rVV10. Any one molecule's loss can relieve that, so a fast loss may only thin the layer."]}}}, "Si₃N₄": {"no_layer": "No layer was built, since by r²SCAN+rVV10 the whole molecule leaves within a second even at 100 °C, and no reaction that was found would leave a lasting product within an hour at 1 kPa and up to 400 °C."}}, "precursor_on_a_full_layer": {"W(110)": {"note": "These take the layer as given, though r²SCAN+rVV10 doesn't show it to stay at 150 or 250 or 350 °C.", "cell": "1.48 nm², with 138 atoms in the slab and its layer, 2×2 k-points and a cutoff of 510 eV", "whole_molecule": {"held_by": "no bond or hydrogen bond, going by distances", "shortest_distances_Å": {"its C to an inhibitor's H": 2.64}, "height_of_its_Hf_above_the_undisturbed_layer's_highest_heavy_atom_Å": 3.3, "bader_charge_of_the_bound_molecule_e": 0.0, "binding_energy_eV": {"r²SCAN+rVV10": -0.78, "rev-vdW-DF2": -0.64, "optB88-vdW": -0.93, "spread": "0.29 eV (37%)"}, "vibrations": "estimated", "desorption": {"log10_prefactor_per_second_at_250_C": 19.1, "log10_rate_constant_per_second": {"r²SCAN+rVV10": [11.2, 12.7, "at once"], "rev-vdW-DF2": [12.8, "at once", "at once"], "optB88-vdW": [9.4, 11.3, 12.5], "spread": [3.4, null, null]}}}, "fastest_reaction_by_r²SCAN+rVV10_at_250_C": {"equation": "Hf(NMe₂)₄ → C₈H₂₃HfN₄* + H*, by C–H scission", "doubts": ["Some of these results are doubtful; see the notes after them."], "sort": "scission of one of its C–H bonds", "lengths_at_its_top_Å": {"C–H, parting": 1.58}, "barrier_eV": {"r²SCAN+rVV10": 1.56, "rev-vdW-DF2": 1.67, "optB88-vdW": 1.76, "spread": "0.20 eV (13%)"}, "top_eV": {"r²SCAN+rVV10": 0.78, "rev-vdW-DF2": 1.03, "optB88-vdW": 0.84, "spread": "0.25 eV (32%)"}, "reaction_energy_eV": {"r²SCAN+rVV10": 0.21, "rev-vdW-DF2": 0.55, "optB88-vdW": 0.35, "spread": "0.34 eV (162%)"}, "vibrations": "estimated", "log10_prefactor_per_second_at_250_C": 10.9, "notes_on_the_results": {"doubts": ["By r²SCAN+rVV10 at 250 °C its H could return within a second, so its rate holds only if that H is carried off.", "Its saddle wasn't followed down to the reactants and the products.", "The search moved inhibitors by up to 2.2 Å across the face, and the energies include that. No barrier to those moves was calculated, so the layer may block more than this shows."]}}, "log10_rate_of_the_fastest_reaction_per_site_per_second": {"r²SCAN+rVV10": [-12.4, -10.9, -9.8], "rev-vdW-DF2": [-15.4, -13.3, -11.9], "optB88-vdW": [-13.1, -11.4, -10.3], "spread": [3.0, 2.4, 2.1]}, "other_reactions": [{"equation": "Hf(NMe₂)₄ → Hf(NMe₂)₃* + NMe₂*", "doubts": ["Some of these results are doubtful; see the notes after them."], "r²SCAN+rVV10": {"top_eV": 1.39, "reaction_energy_eV": 0.93}, "notes_on_the_results": {"doubts": ["At 250 °C its product mostly falls back.", "Its saddle wasn't followed down to the reactants and the products.", "The search moved inhibitors by up to 2.6 Å across the face, and the energies include that. No barrier to those moves was calculated, so the layer may block more than this shows."]}}]}}, "precursor_on_a_layer_with_one_molecule_missing": {"W(110)": {"note": "These take the layer as given, though r²SCAN+rVV10 doesn't show it to stay at 150 or 250 or 350 °C.", "cell": "1.48 nm², with 111 atoms in the slab and its layer, 2×2 k-points and a cutoff of 510 eV", "not_searched": ["No further reaction was searched, since in the learned potential the precursor reacts freely with the face itself."], "whole_molecule": {"held_by": "bonding of its N to the face's W and bonding of its Hf to the face's W", "shortest_distances_Å": {"its Hf to the face's W": 3.2, "its N to the face's W": 2.24}, "height_of_its_Hf_above_the_undisturbed_layer's_highest_heavy_atom_Å": -0.7, "bader_charge_of_the_bound_molecule_e": -0.26, "binding_energy_eV": {"rev-vdW-DF2": -1.96, "optB88-vdW": -2.12}, "vibrations": "estimated", "desorption": {"log10_prefactor_per_second_at_250_C": 24.5, "log10_rate_constant_per_second": {"r²SCAN+rVV10": [-4.1, 1.4, 5.1], "rev-vdW-DF2": [1.6, 6.0, 9.0], "optB88-vdW": [-0.3, 4.5, 7.7], "spread": [5.7, 4.6, 3.9]}}}, "fastest_reaction_by_r²SCAN+rVV10_at_250_C": {"equation": "Hf(NMe₂)₄ → C₈H₂₃HfN₄* + H*, by C–H scission", "sort": "scission of one of its C–H bonds", "lengths_at_its_top_Å": {"C–H, parting": 1.48}, "barrier_eV": {"r²SCAN+rVV10": 0.38, "rev-vdW-DF2": 0.35, "optB88-vdW": 0.44, "spread": "0.09 eV (24%)"}, "top_eV": {"r²SCAN+rVV10": -2.05, "rev-vdW-DF2": -1.61, "optB88-vdW": -1.68, "spread": "0.44 eV (21%)"}, "reaction_energy_eV": {"r²SCAN+rVV10": -2.94, "rev-vdW-DF2": -2.41, "optB88-vdW": -2.52, "spread": "0.53 eV (18%)"}, "vibrations": "estimated", "log10_prefactor_per_second_at_250_C": 13.1}, "log10_rate_of_the_fastest_reaction_per_site_per_second": {"r²SCAN+rVV10": [4.1, 4.1, 4.0], "rev-vdW-DF2": [4.1, 4.1, 4.0], "optB88-vdW": [4.1, 4.1, 4.0], "spread": [0.0, 0.0, 0.0]}}}, "comparison": {"about": "These are calculated steps on ideal slabs, and no forecast of whether or where a film grows, even where the methods agree. A rule that we built on such steps called 22 of 50 published cases of selective deposition rightly (44%), where always saying “no selectivity” gets 25. What follows comes from the same states as the rates above. The precursor's uptake is how often an empty site gains it for at least a second. Where the bound molecule stays that long, every collision is assumed to count, less any that a calculated saddle before that state turns back. Otherwise it's the collisions times the chance of its likeliest reaction that leaves its central atom there. It has a range where a product can fall back or carry that atom off, or where the whole molecule, if it ignored its neighbours, would fill most sites but leaves within a second, as the further step that uses that state up takes a second or no time. Where r²SCAN+rVV10 has a by-product leave within that second, its calculated exit is the further step, and gives no range. By our own criterion the inhibitor stays where a lone molecule takes the layer's form within 100 s at 100 Pa, and then can't return to the gas within a second. A form that loses an H to a metal, or an acidic one to a bare metallic nitride's N or a metal's adsorbed O (whose hop to the metal is assumed), stays instead unless it's over 0.2 eV uphill in free energy, with that H adsorbed or gone as H₂ at 0.1 Pa, and always where we lack the H's energy. The layer is then taken to be complete, unless heat removes one of its molecules, or takes one over the top of a scission on a metal (other than a β hydrogen's), within a second, which may only thin it, and the precursor then has no rate. Nor has it where a form that wouldn't last crosses such a top, or loses one of two fragments other than H, sooner than it returns to the gas. Otherwise, where no form stays the surface is taken to be clean, though a few molecules may still break there, and where only another form does, whose layer wasn't calculated, the precursor has no rate. A layer is full by our own cut-off on what a further molecule gains, and a missing molecule's site is as it was before the inhibitor came. Further bonds, cross-links and reactions of a molecule's leftover ligands are left out, and only a few sorts of loss were searched. A form that has given off a by-product is assumed not to return, though on a hydroxylated oxide it might, by taking a neighbouring OH's proton.", "the_inhibitor's_fate": {"W(110)": {"note": "These leave out a possible way of decomposing, which wasn't searched.", "r²SCAN+rVV10": ["thins or decomposes", "thins or decomposes", "thins or decomposes"], "rev-vdW-DF2": ["thins or decomposes", "thins or decomposes", "thins or decomposes"], "optB88-vdW": ["thins or decomposes", "thins or decomposes", "thins or decomposes"]}, "Si₃N₄": {"r²SCAN+rVV10": ["reacts too slowly to stay", "reacts too slowly to stay", "reacts too slowly to stay"], "rev-vdW-DF2": ["reacts too slowly to stay", "reacts too slowly to stay", "reacts too slowly to stay"], "optB88-vdW": ["reacts too slowly to stay", "reacts too slowly to stay", "reacts too slowly to stay"], "HSE06-D3(BJ)": ["reacts too slowly to stay", "reacts too slowly to stay", "reacts too slowly to stay"], "ωB97M-V": ["reacts too slowly to stay", "reacts too slowly to stay", "reacts too slowly to stay"]}}, "log10_of_the_precursor's_uptake_on_W(110)_over_that_on_Si₃N₄": {"without the inhibitor": {"r²SCAN+rVV10": [0.8, 2.3, 3.5], "rev-vdW-DF2": [3.5, 4.9, 5.8], "optB88-vdW": [0.3, 1.9, 3.3], "spread": [3.2, 3.0, 2.5]}}, "at_250_C": {"the inhibitor": "By r²SCAN+rVV10, on W(110) the inhibitor thins or decomposes, and on Si₃N₄ it reacts too slowly to stay. On W(110) heat breaks up a better-held molecule of the layer in very roughly 10^-6 s (C₄H₁₂NSi* → CH₃* + C₃H₉NSi*, +0.5 eV), though its fragments may rejoin. What that leaves can differ from the calculated gap. On W(110) H₂O removes a better-held molecule of the layer in about 10^1 s (C₄H₁₂NSi* + H₂O → C₄H₁₃NOSi + H*, +0.5 eV), which may only thin it, as it's crowded. What that leaves can differ from the calculated gap.", "without the inhibitor": "By r²SCAN+rVV10, on W(110) the precursor binds by 4.0 eV and stays, and is assumed to be taken up at every collision, which is an upper limit, as any barrier on its way in is left out. On Si₃N₄ the precursor is taken up by reacting (N–H* + Hf(NMe₂)₄ → N–Hf(NMe₂)₃* + HNMe₂), at about 10^2 s⁻¹. Its calculated uptake is at least tenfold faster on W(110) by all 3 methods. It's over 1 s⁻¹ on both by r²SCAN+rVV10 and optB88-vdW."}}, "run_times": {"about": "Measured hours of all the calculations that this pair draws on, most of which other records share. A card is a GPU.", "programs": ["dft", "dft", "PET-MAD-S 1.6.0", "simple-dftd3 1.7"], "r²SCAN+rVV10": {"core_hours": 1195.79}, "rev-vdW-DF2": {"core_hours": 119.07}, "optB88-vdW": {"core_hours": 124.2}, "HSE06-D3(BJ)": {"core_hours": 0.09, "card_hours": 0.08}, "ωB97M-V": {"core_hours": 0.22, "card_hours": 0.14}, "searches, and other runs": {"core_hours": 421.23, "card_hours": 0.14}}}